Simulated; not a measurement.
{"formula": "Cs3Ho3NpS8", "space_group": "R-3m", "property": "Mössbauer parameters", "of": {"nucleus": "237Np"}, "method": {"name": "r²SCAN+rVV10", "program": "our DFT code", "known_error": "In our tests its isomer shifts missed 6 measured ones by 6 mm/s on average, of a range of 92."}, "notes": ["The parameters are for atoms at rest. They are calculated with harder PAW data than usual. Velocities are for the γ ray of 59.54 keV. The coupling is eQVzz, for the ground level's tabulated quadrupole moment Q of +3886 mb (Stone, IAEA, INDC(NDS)-0833, 2021).", "Spin–orbit coupling is left out, which can move the gradients at and beside Np. In our tests it moved some heavy elements' by next to nothing, and Bi's in Bi₂Se₃ by over half.", "The gradients are those of the magnetic state, whose order, uneven filling of the orbitals or slight distortion can give a site a gradient or an asymmetry that the structure's symmetry forbids.", "The remaining notes are on the crystal's structure and ground state.", "Ho is calculated as trivalent, with its 4f electrons held in the core, so their moment and levels are left out. Its PAW file is pslibrary's, regenerated with an added f projector that was set by agreement with VASP.", "A partly filled 5f shell has several states in r²SCAN, and a calculation can end in one that is up to 0.1 eV per atom above the lowest, with another gap and another ranking of the magnetic orders.", "The ground state's moments on neptunium are the spins alone, without the orbital moments that spin–orbit coupling brings. The real moments on neptunium, and their order, may be quite different, or they may vanish.", "r²SCAN puts the filled 5f levels of neptunium too high and the empty ones too low, so the real gap may be much wider than r²SCAN's.", "r²SCAN+rVV10 can choose the wrong magnetic order, or give one to a crystal that really has none."], "caution": "The crystal's structure or ground state is in some doubt; see the notes after the results.", "values": {"sites": {"Np": {"isomer_shift_mm_per_s": -5, "quadrupole_coupling_mm_per_s": null}}}, "structure": {"cell": {"a": 7.999, "c": 24.388}, "sites": [["Cs", "9d", 0.5, 0, 0.5], ["Ho", "9e", 0.5, 0, 0], ["Np", "3a", 0, 0, 0], ["S", "6c", 0, 0, 0.2735], ["S", "18h", 0.1651, 0.8349, 0.0596]], "relaxed_in": "r²SCAN+rVV10", "starting_structure": "a calculated one from the Alexandria database"}, "ground_state": {"method": "r²SCAN+rVV10", "program": "our DFT code", "energy_above_hull_meV_per_atom": 0, "magnetic_order_without_4f_moments": "ferromagnetic", "kind_of_order_is_decided_in_this_method": false}, "notes_on_the_results": {"notes": ["At Np the calculation gives a quadrupole coupling eQVzz of −0.51 mm/s, from Vzz = −0.26 along c and η = 0.04, with Vzz in 10²¹ V/m².", "No quadrupole coupling is given as a value, since the f shell may be partly filled, and this calculation can't be relied on for which of its orbitals are filled.", "No hyperfine field is given, since at Np it usually comes mostly from the 5f electrons' orbital moment, which needs spin–orbit coupling.", "The isomer shift is against NpAl₂, from the density at the nucleus by a straight line that is fitted to the measured shifts of 6 sites. So few sites, of which only one is in a metal, make the known error itself unsure. The one of Np(VI) was missed by 16 mm/s when it was left out of the fit. We haven't compared this nucleus's calculated couplings with measured ones. Any hyperfine field from the 4f moments of Ho is left out.", "The remaining notes are on the crystal's structure and ground state.", "Its orders lie further apart than couplings of spins could put them, mostly by their fillings of the 5f orbitals, so the order is in doubt."]}, "run_times": {"this_property": ["Our DFT code, r²SCAN+rVV10 single point with electric field gradients (15 atoms, 84 k-points, spin-polarised, 800 eV cutoff): 3.5 min on 16 vCPUs (Intel Xeon)."]}}